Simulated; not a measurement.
{"formula": "NbFe4B2", "space_group": "Cmmm", "property": "relaxed structure and formation energy", "method": {"name": "r²SCAN", "program": "dft", "known_error": "On magnetic metals in our tests, it missed measured formation enthalpies by 0.08 eV per atom and volumes by 2% on average. Its competing phases and elements may have used any of our builds. Put on one zero, their energies agreed within 0.13 meV per atom in nine of ten, but about one magnetic run in fifty ended in another state."}, "notes": ["A learned potential took the relaxation's first steps, and DFT finished it. No distortion of lower symmetry was looked for, except any that an order of spins or orbitals brings, so the crystal may be unstable against one.", "The hull is built from a list of measured and predicted phases of these elements, in the same method. Most of those were relaxed by a learned potential and then loosely by DFT, which in a few left the potential's cell as it was.", "In our tests the cohesive energies of 22 transition metals missed by 0.4 eV per atom on average, and a compound carries its elements' errors in proportion.", "The states at the Fermi level are averaged over about 0.1 eV.", "A label such as Fe1 counts that element's sites, in the structure's order.", "The formation energy is relative to bcc Nb, ferromagnetic bcc Fe and α-rhombohedral B.", "Our list of phases has no other structure of this formula, so none was compared.", "r²SCAN puts the magnetic metals Cr, Fe and Co too low in energy beside many of their compounds, so one that has been made can seem unstable, most of all where that element is among its competing phases. In our tests, the formation energies of CoSb, Co₂P, Zr₂Co, HfCo₂, FeGe, FeSi and Cr₃Si lay about 0.1 to 0.2 eV per atom above measured ones, but those of Pt's alloys with Cr or Fe (CrPt₃, FePt, FePt₃ and Fe₃Pt) lay about as far below.", "r²SCAN can give a metal moments that are too large, or that the real one lacks, and can choose the wrong order."], "values": {"formation_energy_eV_per_atom": -0.274, "energy_above_hull_meV_per_atom": 74, "cohesive_energy_eV_per_atom": 5.63, "band_gap_eV": 0.0, "states_at_fermi_level_per_eV_per_atom": 0.36, "unenhanced_sommerfeld_coefficient_mJ_per_K2_per_mol_of_atoms": 0.85, "density_g_per_cm3": 7.59, "volume_Å3_per_atom": 10.57, "magnetic_order": "ferromagnetic", "kind_of_order_is_decided_in_this_method": true, "net_moment_μB_per_formula_unit": 9.38, "dimensions_of_bonding": 3, "is_polar": false, "nearest_neighbours_Å": {"B–B": 1.73, "Fe–B": 2.14, "Nb–B": 2.52}, "neighbours": {"Nb": "8 B at 2.52 Å, 8 Fe (4 at 2.77 and 4 at 2.91 Å) and 4 Nb (2 at 3.15 and 2 at 3.54 Å)", "Fe1": "2 B at 2.14 Å (95° apart), 8 Fe (4 at 2.37, 2 at 2.57 and 2 at 2.67 Å) and 2 Nb at 2.91 Å", "Fe2": "2 B at 2.27 Å, 8 Fe (4 at 2.37, 2 at 2.57 and 2 at 2.72 Å) and 2 Nb at 2.77 Å", "B": "1 B at 1.73 Å, 4 Fe (2 at 2.14 and 2 at 2.27 Å) and 4 Nb at 2.52 Å"}, "lowest_mixture_of_other_formulas": [{"formula": "Fe", "share_of_atoms": 0.381}, {"formula": "Nb3B4", "space_group": "Immm", "share_of_atoms": 0.333, "formation_energy_eV_per_atom": -0.837, "structure_is_from": "the Materials Project"}, {"formula": "Fe2B", "space_group": "I4/mcm", "share_of_atoms": 0.286, "formation_energy_eV_per_atom": -0.243, "structure_is_from": "the Materials Project"}], "energy_above_that_mixture_meV_per_atom": 74}, "structure": {"cell": {"a": 3.539, "b": 13.269, "c": 3.15}, "sites": [["Nb", "2a", 0, 0, 0], ["Fe", "4i", 0, 0.3255, 0], ["Fe", "4j", 0, 0.172, 0.5], ["B", "4j", 0, 0.435, 0.5]], "relaxed_in": "r²SCAN", "before_relaxation": {"source": "a calculated one from the Alexandria database", "space_group": "Cmmm", "cell": {"a": 3.388, "b": 12.136, "c": 3.385}, "sites": [["Nb", "2a", 0, 0, 0], ["Fe", "4i", 0, 0.3177, 0], ["Fe", "4j", 0, 0.1815, 0.5], ["B", "4j", 0, 0.4264, 0.5]]}}, "run_times": {"relaxation_and_ground_state": ["The learned potential PET-OMat, first guess at the structure, which DFT may not use (7 atoms): 14 s on 4 vCPUs (Intel Xeon).", "r²SCAN single point, 21 runs: from 8 s (7 atoms, 189 k-points, spin-polarised) to 41 s (7 atoms, 512 k-points, spin-polarised, light settings) on 4 vCPUs, summing to 7.0 min.", "r²SCAN single point, 17 runs (spin-polarised): from 7 s (7 atoms, 1,200 k-points) to 23 s (14 atoms, 576 k-points) on 16 vCPUs, summing to 3.7 min.", "r²SCAN relaxation, 11 runs (spin-polarised): from 8 s (7 atoms, 512 k-points, 5 steps) to 42 s (14 atoms, 256 k-points, 10 steps) on 16 vCPUs, summing to 3.9 min.", "r²SCAN single point (7 atoms, 448 k-points, spin-polarised, light settings): 3.4 min on 4 vCPUs (Intel Xeon).", "r²SCAN single point with band energies (7 atoms, 1,152 k-points, bands at 490 k-points, spin-polarised): 10 s on 16 vCPUs (AMD EPYC).", "Together these used 2.8 vCPU-hours."]}}